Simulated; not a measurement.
{"formula": "Y3Mg2Ga", "space_group": "P-3m1", "property": "optical response and colour of a metal", "method": {"name": "r²SCAN", "program": "dft", "known_error": "In our tests on 21 metals, its reflectance near 633 nm missed the measured one by 4 percentage points in the median, but by 19 to 28 in copper, TiN and AuAl₂, and in an earlier test by 38 in VN."}, "notes": ["The spectrum is that of independent particles, without local fields or spin–orbit coupling. The free electrons' damping isn't calculated, but taken as 0.1 eV. The transitions between bands are smeared by 0.1 eV, and their lifetimes, which would smooth peaks and dips, are left out.", "A reflectance is a flat surface's at normal incidence, and the colour is that of its mirror reflection in daylight. They and ε are means over polarisations. The film is free-standing and has that mean ε, and the sunlight is AM1.5G. The sphere is far smaller than the wavelength, and a value for a range is a mean over photon energy.", "The lowest plasmon is taken as the first energy at which ε₁ rises through zero with an ε₂ under 2, or under 5 if that zero is sharp. The strongest peak of energy loss can lie far higher. Over 8 eV ε₁ often grazes zero, so the plasmon can be many eV wide, and another zero could have counted. Its energy hasn't been tested against measurement."], "values": {"unscreened_plasma_energy_of_free_electrons_eV": 2.98, "polarisation_of_plasmon_and_onset": "none, as they are those of the mean ε", "lowest_plasmon_eV": 12.32, "interband_onset_eV": null, "reflectance_percent": {"450 nm": 55, "550 nm": 53, "633 nm": 53, "650 nm": 53}, "permittivity_at_633_nm": {"ε1": 1.4, "ε2": 20}, "interband_ε2": {"0.5 eV": 22, "0.75 eV": 15, "1 eV": 17, "1.25 eV": 23, "1.5 eV": 25, "2 eV": 20, "3 eV": 12, "5 eV": 5.3}, "colour_CIELAB": {"L*": 78, "a*": 0, "b*": -2, "C*": 2}, "sunlight_absorbed_by_an_opaque_piece_percent": 46, "daylight_through_a_10_nm_film_percent": 23, "width_of_hyperbolic_range_eV": 0.0, "absorption_of_a_small_sphere_in_water_um2_per_um3": {"400 to 700 nm": 16, "700 to 1350 nm": 5.1}, "mean_interband_ε2_from_800_to_2500_nm": 20}, "structure": {"cell": {"a": 5.245, "c": 6.453}, "sites": [["Y", "1a", 0, 0, 0], ["Y", "2d", "1/3", "2/3", 0.3475], ["Mg", "2d", "1/3", "2/3", 0.8537], ["Ga", "1b", 0, 0, 0.5]], "relaxed_in": "r²SCAN", "starting_structure": "a calculated one from the Alexandria database"}, "ground_state": {"method": "r²SCAN", "program": "dft", "energy_above_hull_meV_per_atom": 44, "magnetic_order": "none"}, "notes_on_the_results": {"notes": ["The free electrons' plasma energy is 2.98 eV (3.0 across c and 2.9 along c). The mean ε₁ first rises through zero at 0.74 eV, but with an ε₂ of 17 that is too damped to count as a plasmon. The lowest zero that is sharp, or has little loss, is the plasmon at 12.32 eV.", "Up to 8 eV, the mean ε₂ of the transitions between bands has local peaks of 26 at 1.4 eV and 5.8 at 5.3 eV. It is already over 1 at 0.3 eV, the lowest energy that is looked at, so no onset is given. A clear window, in which it stays under 1 just above the plasmon, is looked for only where the plasmon lies under 5 eV.", "At 633 nm, depending on the polarisation, it reflects 51% across c and 55% along c, a contrast of 4 points.", "Between 0.5 and 5 eV, a small sphere of it in water absorbs with its most prominent peak at 4.48 eV, where its cross-section for each volume is 104 μm² per μm³ and ε is −3.1 + 4.4i for the polarisation that absorbs most. The sphere's plasmon needs ε₁ near −3.5 and a small ε₂.", "From 2.09 eV to 2.25 eV, ε₁ is negative for one polarisation and positive for another. But to count as hyperbolic it has to be larger in size than ε₂ in both, and no such range is 0.05 eV wide. Within that stretch it comes nearest at 2.17 eV, where ε is 0.61 + 19i across c and −0.69 + 21i along c."]}, "run_times": {"this_property": ["r²SCAN single point with independent-particle optics (6 atoms, 525 k-points, 92 bands, k·p interpolation between the k-points): 28 s on 4 vCPUs (AMD EPYC)."]}}